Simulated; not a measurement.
{"material": "Nb(110) on TiSi-ended Ti₅Si₃(10−11) (Mn₅Si₃ structure)", "family": "metal films on silicides and a germanide", "design": {"metal": "Nb(110)", "substrate": "Ti5Si3(10-11):TiSi"}, "interface": "Nb(110) on TiSi-ended Ti₅Si₃(10−11) (Mn₅Si₃ structure)", "metal_structure": "bcc", "model": "A clean film on a clean face, at 0 K. It is strained to a common cell with at least six of its atoms to a layer, and never to a smaller one or a multiple of that, even where the two lattices match, so it usually meets the face at many different sites. The work of adhesion is the work to part them, or twice the metal's surface energy if that is less. The contact angle follows from it by the Young–Dupré equation.", "method": "r²SCAN+rVV10 with PAW at 450 eV, in the DFT code. The learned potential PET-MAD searched for the face's reconstruction and the film's placing, and DFT relaxed the lowest that it found, with the ceramic's lower half held and the film's outer layers rigid. There is no dipole correction. Each material's crystal and surface energy, and an insulator's band edges, were calculated once beforehand, and aren't among this design's timed runs.", "check_against_measurements": {"summary": "No measurement of wetting was found for these crystals, so the values are unchecked. On insulating oxides and halides, the same method's changes were 0.73 J/m² off, against 0.84 for predicting none.", "properties": {}}, "warnings": ["This face's ending names its highest atoms, or an ionic crystal's highest cation, which needn't make up its whole outer plane."], "work_of_adhesion_J_per_m2": 3.94, "work_to_part_J_per_m2": 3.94, "work_to_part_before_sides_relax_J_per_m2": 4.79, "work_to_part_by_PET_MAD_J_per_m2": 3.55, "given_back_as_sides_relax_J_per_m2": {"film": 0.65, "ceramic": 0.2}, "contact_angle_degrees": 54, "metal_surface_energy_J_per_m2": 2.48, "ceramic_surface_energy_mean_of_both_faces_J_per_m2": 2.6, "first_layer_above_highest_ceramic_atom_angstrom": 1.71, "first_layer_to_nearest_ceramic_atom": {"Nb–Ti": {"least_angstrom": 2.51, "mean_angstrom": 2.83, "film_atoms": 16, "film_atoms_near_the_least": 9, "near_means_within_angstrom": 0.35}, "Nb–Si": {"least_angstrom": 2.52, "mean_angstrom": 2.83, "film_atoms": 16, "film_atoms_near_the_least": 12, "near_means_within_angstrom": 0.35}}, "in_the_top_angstrom_of_a_cell_of_the_bare_face": "3 Ti and 3 Si", "area_angstrom2": 122.1, "film_principal_strains": [0.0414, -0.0461], "angle_as_laid_between_film_shortest_in_plane_bond_and_face_shortest_repeat_degrees": 20.2, "k_mesh": [4, 2, 1], "crystals": ["Ti₅Si₃ is indexed in P63/mcm, with a = 7.432 Å, c = 5.100 Å, as DFT relaxed it. It started from the Crystallography Open Database's entry 1541130, which PET-MAD relaxed first."], "structure_relaxed_by_PET_MAD": {"cell_angstrom": [[3.064, 6.771, 0.0], [-14.963, 6.771, 0.0], [0.0, 0.0, 30.935]], "elements": ["Ti", "Ti", "Ti", "Ti", "Si", "Si", "Ti", "Ti", "Ti", "Ti", "Si", "Si", "Ti", "Ti", "Si", "Si", "Ti", "Ti", "Ti", "Ti", "Si", "Si", "Ti", "Ti", "Ti", "Ti", "Si", "Si", "Ti", "Ti", "Si", "Si", "Ti", "Ti", "Ti", "Ti", "Si", "Si", "Ti", "Ti", "Ti", "Ti", "Si", "Si", "Ti", "Ti", "Si", "Si", "Ti", "Ti", "Ti", "Ti", "Si", "Si", "Ti", "Ti", "Ti", "Ti", "Si", "Si", "Ti", "Ti", "Si", "Si", "Ti", "Ti", "Ti", "Ti", "Si", "Si", "Ti", "Ti", "Ti", "Ti", "Si", "Si", "Ti", "Ti", "Si", "Si", "Ti", "Ti", "Ti", "Ti", "Si", "Si", "Ti", "Ti", "Ti", "Ti", "Si", "Si", "Ti", "Ti", "Si", "Si", "Nb", "Nb", "Nb", "Nb", "Nb", "Nb", "Nb", "Nb", "Nb", "Nb", "Nb", "Nb", "Nb", "Nb", "Nb", "Nb", "Nb", "Nb", "Nb", "Nb", "Nb", "Nb", "Nb", "Nb", "Nb", "Nb", "Nb", "Nb", "Nb", "Nb", "Nb", "Nb", "Nb", "Nb", "Nb", "Nb", "Nb", "Nb", "Nb", "Nb", "Nb", "Nb", "Nb", "Nb", "Nb", "Nb", "Nb", "Nb", "Nb", "Nb", "Nb", "Nb", "Nb", "Nb", "Nb", "Nb", "Nb", "Nb", "Nb", "Nb", "Nb", "Nb", "Nb", "Nb"], "positions_angstrom": [[-3.651, 2.605, 5.5], [-9.601, 9.376, 5.5], [1.181, 2.77, 5.7], [-4.768, 9.541, 5.7], [-0.786, 6.891, 5.846], [-9.8, 6.891, 5.846], [1.796, 7.247, 5.846], [-7.218, 7.247, 5.846], [-5.739, 4.661, 6.399], [-11.688, 11.432, 6.399], [-4.654, 7.025, 6.165], [-13.667, 7.025, 6.165], [-2.682, 5.23, 6.44], [-8.632, 12.001, 6.44], [-1.295, 3.04, 6.533], [-7.244, 9.811, 6.533], [-2.668, 8.343, 7.215], [-11.682, 8.343, 7.215], [0.328, 4.964, 7.283], [-8.686, 4.964, 7.283], [-4.104, 3.46, 7.873], [-10.054, 10.23, 7.873], [-2.686, 1.252, 7.895], [-8.636, 8.023, 7.895], [0.307, 1.906, 8.243], [-5.643, 8.677, 8.243], [2.285, 6.273, 8.226], [-6.728, 6.273, 8.226], [-4.134, 5.951, 8.548], [-13.148, 5.951, 8.548], [-1.558, 6.375, 8.6], [-10.572, 6.375, 8.6], [-6.443, 3.924, 9.23], [-12.392, 10.694, 9.23], [-1.888, 3.914, 9.218], [-7.838, 10.685, 9.218], [-3.666, 8.21, 9.786], [-12.68, 8.21, 9.786], [-1.084, 8.627, 9.914], [-10.098, 8.627, 9.914], [0.384, 5.937, 10.229], [-8.629, 5.937, 10.229], [-1.565, 1.589, 10.231], [-7.514, 8.36, 10.231], [-5.594, 6.61, 10.554], [-14.608, 6.61, 10.554], [-4.212, 4.385, 10.652], [-10.162, 11.156, 10.652], [0.388, 2.903, 11.263], [-5.581, 9.67, 11.23], [-2.553, 6.256, 11.216], [-11.593, 6.256, 11.223], [2.013, 4.797, 11.885], [-7.017, 4.769, 11.827], [-2.561, 9.32, 11.863], [-11.569, 9.323, 11.914], [-2.529, 3.25, 12.199], [-8.515, 9.975, 12.252], [-0.611, 7.593, 12.242], [-9.663, 7.55, 12.26], [-1.084, 0.574, 12.581], [-7.058, 7.276, 12.56], [-4.458, 7.7, 12.617], [-13.459, 7.702, 12.708], [-0.339, 5.299, 13.326], [-9.409, 5.198, 13.27], [-4.787, 5.251, 13.181], [-10.684, 11.998, 13.248], [-0.659, 2.842, 13.913], [-6.569, 9.497, 13.881], [-3.971, 9.899, 13.922], [-12.994, 9.939, 14.006], [-2.499, 7.29, 14.226], [-11.564, 7.212, 14.413], [-4.388, 2.932, 14.077], [-10.363, 9.654, 14.206], [0.508, 7.905, 14.592], [-8.508, 7.877, 14.557], [1.936, 5.712, 14.594], [-7.21, 5.647, 14.596], [-2.611, 4.42, 15.262], [-8.46, 10.917, 15.479], [-5.444, 7.421, 15.164], [-14.596, 7.626, 15.324], [-0.943, 6.299, 16.034], [-9.733, 6.003, 15.87], [0.475, 4.097, 16.008], [-8.41, 3.758, 16.042], [-5.49, 4.543, 15.976], [-11.318, 11.299, 16.102], [-3.548, 8.721, 16.283], [-12.737, 8.955, 16.449], [-4.077, 2.19, 16.467], [-10.004, 8.585, 16.551], [-1.482, 2.467, 16.526], [-7.255, 8.827, 16.568], [-1.17, 12.115, 18.281], [-3.265, 10.216, 18.41], [-5.307, 8.057, 18.192], [-4.359, 12.97, 17.375], [-6.493, 10.636, 18.428], [-8.494, 8.353, 18.785], [-7.592, 13.066, 18.339], [-9.571, 10.937, 18.402], [-8.514, 15.611, 18.715], [-10.577, 13.383, 18.14], [-12.786, 11.252, 18.379], [-11.657, 15.791, 18.368], [-13.886, 13.634, 17.684], [-16.023, 11.528, 18.223], [-14.935, 16.24, 18.695], [-2.227, 7.352, 18.27], [-2.616, 5.187, 20.686], [-1.659, 9.838, 20.792], [-3.705, 7.719, 20.696], [-2.743, 12.421, 20.624], [-4.796, 10.263, 20.756], [-6.813, 8.199, 20.774], [-5.827, 12.789, 20.689], [-7.962, 10.753, 20.773], [-10.066, 8.575, 20.92], [-9.125, 13.236, 20.754], [-11.187, 11.202, 20.766], [-10.218, 15.763, 20.808], [-12.349, 13.658, 20.603], [-14.37, 11.533, 20.652], [-13.367, 16.197, 20.79], [-15.48, 14.005, 20.661], [-1.121, 12.184, 23.104], [-3.206, 10.068, 23.104], [-5.29, 7.952, 23.104], [-4.31, 12.607, 23.104], [-6.394, 10.491, 23.104], [-8.478, 8.375, 23.104], [-7.499, 13.03, 23.104], [-9.583, 10.914, 23.104], [-8.603, 15.569, 23.104], [-10.687, 13.453, 23.104], [-12.771, 11.337, 23.104], [-11.792, 15.992, 23.104], [-13.876, 13.876, 23.104], [-15.96, 11.761, 23.104], [-14.98, 16.416, 23.104], [-2.101, 7.529, 23.104], [-2.591, 5.201, 25.435], [-1.611, 9.856, 25.435], [-3.695, 7.74, 25.435], [-2.716, 12.395, 25.435], [-4.8, 10.28, 25.435], [-6.884, 8.164, 25.435], [-5.904, 12.819, 25.435], [-7.988, 10.703, 25.435], [-10.073, 8.587, 25.435], [-9.093, 13.242, 25.435], [-11.177, 11.126, 25.435], [-10.197, 15.781, 25.435], [-12.282, 13.665, 25.435], [-14.366, 11.549, 25.435], [-13.386, 16.204, 25.435], [-15.47, 14.088, 25.435]]}, "structure_relaxed_by_DFT": {"cell_angstrom": [[3.064, 6.771, 0.0], [-14.963, 6.771, 0.0], [0.0, 0.0, 30.935]], "elements": ["Ti", "Ti", "Ti", "Ti", "Si", "Si", "Ti", "Ti", "Ti", "Ti", "Si", "Si", "Ti", "Ti", "Si", "Si", "Ti", "Ti", "Ti", "Ti", "Si", "Si", "Ti", "Ti", "Ti", "Ti", "Si", "Si", "Ti", "Ti", "Si", "Si", "Ti", "Ti", "Ti", "Ti", "Si", "Si", "Ti", "Ti", "Ti", "Ti", "Si", "Si", "Ti", "Ti", "Si", "Si", "Ti", "Ti", "Ti", "Ti", "Si", "Si", "Ti", "Ti", "Ti", "Ti", "Si", "Si", "Ti", "Ti", "Si", "Si", "Ti", "Ti", "Ti", "Ti", "Si", "Si", "Ti", "Ti", "Ti", "Ti", "Si", "Si", "Ti", "Ti", "Si", "Si", "Ti", "Ti", "Ti", "Ti", "Si", "Si", "Ti", "Ti", "Ti", "Ti", "Si", "Si", "Ti", "Ti", "Si", "Si", "Nb", "Nb", "Nb", "Nb", "Nb", "Nb", "Nb", "Nb", "Nb", "Nb", "Nb", "Nb", "Nb", "Nb", "Nb", "Nb", "Nb", "Nb", "Nb", "Nb", "Nb", "Nb", "Nb", "Nb", "Nb", "Nb", "Nb", "Nb", "Nb", "Nb", "Nb", "Nb", "Nb", "Nb", "Nb", "Nb", "Nb", "Nb", "Nb", "Nb", "Nb", "Nb", "Nb", "Nb", "Nb", "Nb", "Nb", "Nb", "Nb", "Nb", "Nb", "Nb", "Nb", "Nb", "Nb", "Nb", "Nb", "Nb", "Nb", "Nb", "Nb", "Nb", "Nb", "Nb"], "positions_angstrom": [[-3.651, 2.605, 5.5], [-9.601, 9.376, 5.5], [1.181, 2.77, 5.7], [-4.768, 9.541, 5.7], [-0.786, 6.891, 5.846], [-9.8, 6.891, 5.846], [1.796, 7.247, 5.846], [-7.218, 7.247, 5.846], [-5.739, 4.661, 6.399], [-11.688, 11.432, 6.399], [-4.654, 7.025, 6.165], [-13.667, 7.025, 6.165], [-2.682, 5.23, 6.44], [-8.632, 12.001, 6.44], [-1.295, 3.04, 6.533], [-7.244, 9.811, 6.533], [-2.668, 8.343, 7.215], [-11.682, 8.343, 7.215], [0.328, 4.964, 7.283], [-8.686, 4.964, 7.283], [-4.104, 3.46, 7.873], [-10.054, 10.23, 7.873], [-2.686, 1.252, 7.895], [-8.636, 8.023, 7.895], [0.307, 1.906, 8.243], [-5.643, 8.677, 8.243], [2.285, 6.273, 8.226], [-6.728, 6.273, 8.226], [-4.134, 5.951, 8.548], [-13.148, 5.951, 8.548], [-1.558, 6.375, 8.6], [-10.572, 6.375, 8.6], [-6.443, 3.924, 9.23], [-12.392, 10.694, 9.23], [-1.888, 3.914, 9.218], [-7.838, 10.685, 9.218], [-3.666, 8.21, 9.786], [-12.68, 8.21, 9.786], [-1.084, 8.627, 9.914], [-10.098, 8.627, 9.914], [0.384, 5.937, 10.229], [-8.629, 5.937, 10.229], [-1.565, 1.589, 10.231], [-7.514, 8.36, 10.231], [-5.594, 6.61, 10.554], [-14.608, 6.61, 10.554], [-4.212, 4.385, 10.652], [-10.162, 11.156, 10.652], [0.399, 2.891, 11.263], [-5.564, 9.648, 11.228], [-2.554, 6.253, 11.201], [-11.594, 6.258, 11.204], [1.995, 4.802, 11.902], [-7.031, 4.76, 11.829], [-2.56, 9.317, 11.854], [-11.569, 9.321, 11.903], [-2.531, 3.231, 12.189], [-8.506, 9.96, 12.237], [-0.624, 7.59, 12.257], [-9.669, 7.549, 12.266], [-1.081, 0.568, 12.567], [-7.055, 7.266, 12.549], [-4.446, 7.676, 12.619], [-13.448, 7.679, 12.704], [-0.336, 5.288, 13.319], [-9.378, 5.182, 13.239], [-4.783, 5.221, 13.148], [-10.69, 11.971, 13.213], [-0.67, 2.832, 13.929], [-6.567, 9.483, 13.886], [-3.958, 9.881, 13.91], [-12.99, 9.922, 13.983], [-2.502, 7.275, 14.236], [-11.547, 7.192, 14.398], [-4.373, 2.898, 14.06], [-10.355, 9.625, 14.186], [0.518, 7.866, 14.59], [-8.494, 7.853, 14.556], [1.951, 5.682, 14.549], [-7.196, 5.625, 14.578], [-2.591, 4.367, 15.231], [-8.433, 10.915, 15.379], [-5.425, 7.398, 15.153], [-14.57, 7.602, 15.292], [-0.958, 6.274, 16.029], [-9.712, 5.974, 15.868], [0.49, 4.09, 15.994], [-8.381, 3.73, 16.014], [-5.452, 4.523, 15.939], [-11.288, 11.288, 16.067], [-3.526, 8.699, 16.273], [-12.723, 8.952, 16.417], [-4.065, 2.157, 16.462], [-9.974, 8.552, 16.553], [-1.458, 2.419, 16.49], [-7.237, 8.855, 16.532], [-1.164, 12.158, 18.212], [-3.268, 10.239, 18.374], [-5.3, 8.103, 18.168], [-4.304, 12.995, 17.291], [-6.462, 10.68, 18.368], [-8.44, 8.349, 18.779], [-7.579, 13.08, 18.34], [-9.53, 10.938, 18.368], [-8.487, 15.609, 18.667], [-10.572, 13.374, 18.145], [-12.763, 11.255, 18.336], [-11.633, 15.788, 18.319], [-13.881, 13.624, 17.711], [-15.987, 11.518, 18.206], [-14.888, 16.249, 18.666], [-2.2, 7.347, 18.249], [-2.637, 5.17, 20.613], [-1.648, 9.864, 20.736], [-3.682, 7.724, 20.631], [-2.721, 12.427, 20.555], [-4.784, 10.265, 20.7], [-6.799, 8.21, 20.718], [-5.793, 12.794, 20.626], [-7.962, 10.773, 20.703], [-10.048, 8.595, 20.857], [-9.109, 13.245, 20.734], [-11.194, 11.208, 20.7], [-10.187, 15.785, 20.739], [-12.345, 13.672, 20.558], [-14.358, 11.531, 20.589], [-13.364, 16.193, 20.739], [-15.476, 14.0, 20.603], [-1.114, 12.193, 23.012], [-3.198, 10.077, 23.012], [-5.283, 7.961, 23.012], [-4.303, 12.616, 23.012], [-6.387, 10.5, 23.012], [-8.471, 8.384, 23.012], [-7.492, 13.039, 23.012], [-9.576, 10.923, 23.012], [-8.596, 15.578, 23.012], [-10.68, 13.462, 23.012], [-12.764, 11.346, 23.012], [-11.785, 16.001, 23.012], [-13.869, 13.886, 23.012], [-15.953, 11.77, 23.012], [-14.973, 16.424, 23.012], [-2.094, 7.538, 23.012], [-2.584, 5.21, 25.342], [-1.604, 9.865, 25.342], [-3.688, 7.749, 25.342], [-2.709, 12.404, 25.342], [-4.793, 10.288, 25.342], [-6.877, 8.173, 25.342], [-5.897, 12.828, 25.342], [-7.981, 10.712, 25.342], [-10.066, 8.596, 25.342], [-9.086, 13.251, 25.342], [-11.17, 11.135, 25.342], [-10.19, 15.79, 25.342], [-12.274, 13.674, 25.342], [-14.358, 11.558, 25.342], [-13.379, 16.213, 25.342], [-15.463, 14.097, 25.342]]}, "run_times": ["search of a film's placings with PET-MAD (160 atoms): 122 s on 16 vCPUs (AMD EPYC).", "r²SCAN+rVV10 relaxation of a slab, 5 runs (64 to 160 atoms): 52 to 1,158 s each on 16 vCPUs (AMD EPYC)."]}